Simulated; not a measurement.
{"formula": "Rb2LiDyBr6", "space_group": "Fm-3m", "property": "quasiparticle band gap", "method": {"name": "G₀W₀ from r²SCAN, without phonons or spin–orbit coupling", "program": "our DFT code", "known_error": "In our tests on five crystals with 4f electrons in the core, to which it gave 4 to 7 eV, G₀W₀ from r²SCAN lay 0.4 to 2.2 eV above the measured gap, mostly an edge of absorption, which real 4f levels can lower."}, "notes": ["The 4f electrons of Dy are held in the core, so this is the gap between the other bands, and any 4f level inside it is missed. There is no harder PAW file with that core, so every run has the usual one for Dy.", "Excitons absorb light below this gap: in our calculations on halides by 0.1 eV in a network with a narrow gap, as in PbI₂, and by 0.5 to 2.3 eV where the gap is wide or the complexes are separate, as in NaCl, LiF and Cs₂TiBr₆.", "Our DFT code gives the quasiparticle levels, and our own scripts extrapolate them in plane waves and k-points and interpolate them onto a denser mesh of k-points.", "The remaining notes are on the crystal's structure and ground state.", "Dy is calculated as trivalent, with its 4f electrons held in the core, so their moment and levels are left out. Its PAW file is pslibrary's, regenerated with an added f projector that was set by agreement with VASP."], "caution": "Some of these results are doubtful; see the notes after them.", "values": {"band_gap_eV": 6.94, "gap_type": "direct, or nearly so", "valence_top_at": "Γ", "conduction_bottom_at": "Γ", "least_direct_gap_eV": 6.94, "numerical_error_eV": 0.06, "quasiparticle_weight_at_valence_top": 0.81, "quasiparticle_weight_at_conduction_bottom": 0.86, "gap_between_the_same_states_in_r²SCAN_eV": 5.07, "gap_between_the_same_states_with_bare_exchange_eV": 11.9}, "structure": {"cell": {"a": 10.848}, "sites": [["Rb", "8c", 0.25, 0.25, 0.25], ["Li", "4a", 0, 0, 0], ["Dy", "4b", 0.5, 0.5, 0.5], ["Br", "24e", 0.246, 0, 0]], "relaxed_in": "r²SCAN+rVV10", "starting_structure": "a measured one from the Crystallography Open Database"}, "ground_state": {"method": "r²SCAN+rVV10", "program": "our DFT code", "energy_above_hull_meV_per_atom": 11, "band_gap_eV": 4.65, "magnetic_order_without_4f_moments": "none"}, "notes_on_the_results": {"notes": ["G₀W₀ starts from r²SCAN without rVV10, whose gap on this structure is 4.67 eV.", "Other k-points, in another valley or along a flat band, lie so near an edge in energy that whether the gap is direct is too close to tell. Taken at face value, the valence band is 0.02 eV lower at X than at Γ.", "G₀W₀ changes the order of the bands at the bottom's k-point: another state there starts 0.40 eV lower in r²SCAN, but G₀W₀ lifts it further.", "On 16 k-points, with the screening and the empty bands cut off at 100 eV, G₀W₀'s gap is an unconverged 6.60 eV. Extrapolating the mesh, from 8 and 16 points, changes that by +0.02 eV. Extrapolating the basis, by runs with harder PAW files and cutoffs of up to 260 eV on a coarser mesh, and by a remainder that is fitted to higher cutoffs in small cells, changes it by +0.32 eV. The numerical error is about ±0.06 eV, mostly from the basis.", "The remaining notes are on the crystal's structure and ground state.", "The crystal's relaxation began in space group I4/mmm with 10 atoms in the primitive cell, and ended within 0.03 Å of the higher symmetry of space group Fm-3m."]}, "run_times": {"this_property": ["Our DFT code, G₀W₀@r²SCAN quasiparticle energies with their ground state, 5 runs (10 atoms): from 11 s (1 k-point, 762 bands, 100 eV screening cutoff) to 51 s (16 k-points, 762 bands, 100 eV screening cutoff) on 4 vCPUs (Intel Xeon), summing to 2.8 min.", "Our DFT code, G₀W₀@r²SCAN quasiparticle energies with their ground state (10 atoms, 1 k-point, 3,105 bands, 260 eV screening cutoff): 36 s on 16 vCPUs (Intel Xeon).", "Our DFT code, r²SCAN+rVV10 single point with band energies (10 atoms, 3×3×3 k-mesh, bands at 1 k-point): 13 s on 4 vCPUs (Intel Xeon).", "Together these used 22 vCPU-minutes."]}}